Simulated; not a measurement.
{"formula": "ZnO", "space_group": "P6_3mc", "property": "a dopant's or impurity's charge states, levels and formation energy", "of": {"defect": "interstitial K"}, "series": ["Guests between the atoms in ZnO (P6_3mc)", "K between the atoms in different crystals"], "results": {"r²SCAN": {"method": {"name": "r²SCAN supercell at one k-point, searched from several starting structures in PBEsol, corrected for its size, and set against HSE06's band edges, with the energies of the states that are stable or nearly so from a larger supercell of 140 atoms", "program": "VASP 6.6.1 for the supercells and the alignment of the band edges, and our DFT code for the host's permittivities, gap in HSE06 and competing phases, with our own scripts for the search, the relaxations and the size correction", "known_error": "As it's run here, against 10 measured levels of interstitials (all in Si or Ge), this method was 0.08 eV off on average, or 7% of the gap (18% at worst), where guessing mid-gap is 27% off. Any that it didn't find in the gap (2) count as at its edge. That passed our mark. The tests of the method as it's run here weren't blind: the calculation, and our rules for which values count, were refined after results on those cases had been seen, though nothing was fitted to them. Formation energies were checked only for 8 interstitial 3d metals in Si, and were 0.43 eV (16%) from measured ones on average, and mostly too low.", "formation_energies": "They are VASP's, all lowered by 0.10 eV, which is our DFT code's difference from it on single points at a charge of +1, each with its own elements. That is because VASP's PAW files here are lighter."}, "values": {"host_band_gap_in_HSE06_eV": 2.54, "stable_charges": [1, 0], "transition_levels": [{"charges": "+1/0", "rests_on": "a hydrogen-like model with r²SCAN's band mass", "above_valence_band_eV": 2.51, "below_conduction_band_eV": 0.03, "kind": "shallow donor"}], "formation_energy_with_fermi_level_at_valence_band_top_eV": {"+1": 1.18, "0": 3.69}, "formation_energy_with_fermi_level_in_mid_gap_eV": 2.45, "growth_for_these_energies": {"favours_the_defect": "most", "chemical_potentials_from_elements_at_0_K_eV": {"K": -0.62}, "in_equilibrium_with": ["solid KZn₁₃ from the Materials Project", "solid K₂Zn₃O₄ from the Materials Project"]}}, "bader_charges": {"method": "Bader's partition of r²SCAN's density in our DFT code, on VASP's structures and spins, in units of e. They are usually much smaller than formal charges.", "by_the_cell's_charge": {"+1": {"guest": 0.74, "nearest_neighbours": [{"element": "Zn", "count": 5, "mean_charge": 1.27, "in_the_perfect_crystal": 1.29}, {"element": "O", "count": 5, "mean_charge": -1.29, "in_the_perfect_crystal": -1.29}]}}}, "second_code": {"method": "Our DFT code repeated the stable states in r²SCAN as single points on VASP's structures and spins, with its own PAW files and its own energies of the elements. It then searched each for a lower electronic state, with the spin free and the atoms held. The structures, the band edges, any change in a larger supercell and any hydrogen-like estimate are taken from the first calculation, so those aren't checked.", "formation_energy_from_the_elements_in_mid_gap": {"VASP_eV": 1.93, "dft_eV": 1.83, "difference_as_percent": -5.3}, "search_by_charge": {"+1": "It found no state more than 0.05 eV lower."}}}, "HSE06": {"method": {"name": "HSE06 supercell at one k-point, with the atoms relaxed from where r²SCAN left them after a search in PBEsol, and corrected for its size, with r²SCAN's changes of energy in a larger supercell of 140 atoms", "program": "Our DFT code, after the semilocal runs in VASP 6.6.1, with our own scripts for the search, the relaxations and the size correction", "known_error": "As it's run here, against 9 measured levels of interstitials (all in Si or Ge), this method was 0.13 eV off on average, or 12% of the gap (28% at worst), where guessing mid-gap is 26% off. Any that it didn't find in the gap (2) count as at its edge. That missed our pass mark, since it lacked over a fifth of the levels. It gave no value for 1 more. The tests of the method as it's run here weren't blind: the calculation, and our rules for which values count, were refined after results on those cases had been seen, though nothing was fitted to them."}, "values": {"host_band_gap_eV": 2.54, "stable_charges": [1, 0], "transition_levels": [{"charges": "+1/0", "rests_on": "a hydrogen-like model with r²SCAN's band mass", "above_valence_band_eV": 2.51, "below_conduction_band_eV": 0.03, "kind": "shallow donor"}]}}, "DD-RSH-CAM": {"method": {"name": "DD-RSH-CAM supercell at one k-point, with the atoms relaxed from where r²SCAN left them after a search in PBEsol, and corrected for its size, with r²SCAN's changes of energy in a larger supercell of 140 atoms", "program": "Our DFT code, after the semilocal runs in VASP 6.6.1, with our own scripts for the search, the relaxations and the size correction", "known_error": "As it's run here, against 9 measured levels of interstitials (all in Si or Ge), this method was 0.23 eV off on average, or 20% of the gap (54% at worst), and mostly too high, where guessing mid-gap is 26% off. Any that it didn't find in the gap (2) count as at its edge. That missed our pass mark, since it lacked over a fifth of the levels. It gave no value for 1 more. The tests of the method as it's run here weren't blind: the calculation, and our rules for which values count, were refined after results on those cases had been seen, though nothing was fitted to them."}, "values": {"host_band_gap_eV": 3.94, "stable_charges": [1, 0], "transition_levels": [{"charges": "+1/0", "rests_on": "a hydrogen-like model with r²SCAN's band mass", "above_valence_band_eV": 3.91, "below_conduction_band_eV": 0.03, "kind": "shallow donor"}]}}}, "agreement": "The functionals r²SCAN, HSE06 and DD-RSH-CAM agree that this defect can turn positive (a donor level), and that it is stable at a charge of +1 and 0. A level counts here however deep it is, and needn't dope the crystal. The one level that can be compared is (+1/0): r²SCAN, HSE06 and DD-RSH-CAM make it shallow by the same hydrogen-like model, and differ by under 1% of the gap. These results aren't independent: the hybrids start from r²SCAN's structures and spins, or from each other's, and try no other charge, and r²SCAN takes HSE06's band edges.", "formation_energy_from_the_elements_in_mid_gap": {"about": "The guest comes from its element at 0 K, and any atom that it replaces returns to its own, so no compound limits their chemical potentials. The Fermi level is in the middle of HSE06's gap, and each method has its own lowest charge there. The elements have r²SCAN's structures and magnetic orders in each method, but for weak moments and moves worth under 0.05 eV, and any change that r²SCAN found in a larger supercell is added in each. Unless it's noted otherwise, the r²SCAN and rev-vdW-DF2 values are VASP's, shifted by our DFT code's difference from it on single points in r²SCAN. The HSE06 value comes from the same code and supercells as its levels, with no dispersion forces. The rev-vdW-DF2 value comes from single points in VASP on r²SCAN's structures and spins, at each charge within 0.5 eV of the lowest in r²SCAN. HSE06's and rev-vdW-DF2's formation energies haven't been checked against measurements.", "r²SCAN": {"program": "VASP, shifted towards our DFT code", "charge": 1, "energy_eV": 1.83}, "HSE06": {"program": "our DFT code", "charge": 1, "energy_eV": 2.33, "by_charge_with_fermi_level_at_valence_band_top_eV": {"+1": 1.06}}, "rev-vdW-DF2": {"program": "VASP, shifted towards our DFT code", "charge": 1, "energy_eV": 1.95}, "agreement": {"on_the_sign": "they agree", "spread_eV": 0.5, "spread_as_percent_of_the_mean_size": 25}}, "explaining_quantities": {"about": "These are for the first supercell, and the charges that came out stable, except those whose energy is only an estimate. Each functional relaxes from the last one's structure, and stops once it's predicted to gain under 8 meV more (16 in r²SCAN, after its first step), so distances may be a few hundredths of an Å off its own minimum, or still the last one's. One k-point can split bonds that should be equal, by as much as 6% for a soft centre in a narrow gap, and so a splitting of that size doesn't show a real distortion. A guest's move off its site may be false too. Orbitals are Kohn–Sham ones at the supercell's one k-point, which misses the band edges, and count from that functional's own valence-band top with no correction for the cell's charge, so they aren't transition levels. The nearest atoms needn't all be bonded.", "host_band_edges_on_r²SCAN's_structure_with_the_mean_potentials_aligned": {"r²SCAN": {"valence_band_top_eV": 0.0, "conduction_band_bottom_eV": 1.23}, "HSE06": {"valence_band_top_eV": -0.91, "conduction_band_bottom_eV": 1.63}}, "host_static_permittivity_in_r²SCAN_principal_values": [8.8, 8.8, 9.7], "r²SCAN": {"moments_and_shares": "within VASP's atomic spheres", "by_charge": {"+1": {"nearest_atoms_Å": {"O": [2.27, 2.48, 2.49, 2.57, 2.58], "Zn": [2.46, 2.7, 2.71, 2.76, 2.76]}, "largest_move_of_a_host_atom_Å": 1.26, "the_cell's_moment_μB": 0, "highest_filled_orbital": {"eV": -0.12, "percent_on_the_guest": 0}, "lowest_empty_orbital": {"eV": 2.11, "percent_on_the_guest": 2}}}}, "HSE06": {"moments_and_shares": "Hirshfeld's and Voronoi's, in our DFT code", "by_charge": {"+1": {"nearest_atoms_Å": {"O": [2.25, 2.47, 2.48, 2.58, 2.58], "Zn": [2.47, 2.69, 2.7, 2.74, 2.75]}, "largest_move_of_a_host_atom_Å": 1.27, "the_cell's_moment_μB": 0, "highest_filled_orbital": {"eV": -0.15, "percent_on_the_guest": 0}, "lowest_empty_orbital": {"eV": 3.4, "percent_on_the_guest": 1}}}}, "DD-RSH-CAM": {"moments_and_shares": "Hirshfeld's and Voronoi's, in our DFT code", "by_charge": {"+1": {"nearest_atoms_Å": {"O": [2.27, 2.46, 2.46, 2.57, 2.57], "Zn": [2.45, 2.68, 2.69, 2.73, 2.74]}, "largest_move_of_a_host_atom_Å": 1.25, "the_cell's_moment_μB": 0, "highest_filled_orbital": {"eV": -0.17, "percent_on_the_guest": 0}, "lowest_empty_orbital": {"eV": 4.79, "percent_on_the_guest": 1}}}}}, "structure": {"host": {"relaxed_in": "r²SCAN", "relaxed_by": "our DFT code", "cell": {"a": 3.235, "c": 5.212}, "sites": [["Zn", "2b", "1/3", "2/3", 0], ["O", "2b", "1/3", "2/3", 0.3796]], "starting_structure": "a measured one from the Crystallography Open Database"}, "defect_in_r²SCAN": {"supercell_vectors_Å": [[9.706, 0.0, 0.0], [4.853, 8.406, 0.0], [0.0, 0.0, 10.423]], "the_16_nearest_atoms_from_the_guest_by_charge_Å": {"+1": [["O", -0.01, 0.97, 2.06], ["Zn", 0.0, 1.02, -2.24], ["O", -1.67, 0.0, -1.83], ["O", 1.67, 0.0, -1.84], ["O", 1.62, -1.74, 0.99], ["O", -1.64, -1.73, 0.98], ["Zn", 1.79, 0.01, 2.02], ["Zn", -1.81, 0.01, 2.02], ["Zn", 1.73, -1.87, -1.06], ["Zn", -1.73, -1.87, -1.06], ["O", 0.0, -2.72, -1.52], ["Zn", -0.01, -2.75, 1.59], ["O", 0.0, 2.86, -1.76], ["Zn", -0.01, 2.9, 1.83], ["O", 3.16, 0.95, 1.0], ["Zn", 3.19, 0.95, -1.0]]}}}, "notes": {"on all the methods": ["Charges from +1 to −1 were calculated, in a supercell of 72 atoms whose images lie 9.7 Å apart. There, at one mean-value k-point, away from Γ, VASP relaxed 19 defect structures with PBEsol, and then, with r²SCAN, the best at each charge that the defect held. A relaxation stops, often at its first step in the second functional, once it is predicted to gain under 4 meV more in the first or 8 meV in the second (16 after its first step), and that gain is counted. One that runs out of steps may have up to 50 meV left. The size correction (after Kumagai and Oba) uses a static permittivity of 8.8 to 9.7 by axis. Of the structures in PBEsol, 12 began from random places, at a charge of +1. Where PBEsol left other forms near the best there, the lowest few were relaxed in r²SCAN too. That stage found no clearly lower state that is counted.", "Only its likeliest places and some random ones were calculated, so a lower one may have been missed.", "A guest that takes a host atom's site, and leaves that atom between the others, can count as this defect too, but the search often misses such forms. The values aren't compared with those of the two as separate defects, which may cost less.", "Only the nearest neighbours are listed, so longer bonds may be left out.", "Every value leaves out spin–orbit coupling, which in r²SCAN narrows the host's gap by 0.02 eV (2%).", "The host was relaxed with its symmetry kept. On a coarser k-mesh that both codes took, VASP's gap with the supercell's PAW files differs from our DFT code's in HSE06 by −0.058 eV (−2.3%), and in DD-RSH-CAM by −0.083 eV (−2.1%). The conduction-band bottom is set by our DFT code's gap, so depths below it from VASP's cells would change by as much against VASP's own.", "DD-RSH-CAM's share of exact exchange comes from the electronic permittivity in r²SCAN, and wasn't made self-consistent. Fitted to the screening in the random-phase approximation on r²SCAN's bands, its inverse range is 1.40 Å⁻¹.", "The search can still miss a lower structure. In 91 settled defects of a random sample, twelve further random starting structures at each charge that they held lowered the least energy at some Fermi level by over 0.1 eV in 11, in r²SCAN's first supercell. The median of those falls was 0.4 eV (17% of the gap), and the largest 1.9 eV. Counting unstable charges too, 27 of 424 states fell by over 0.1 eV. This record's values include no such further random structures.", "To scale any error here, 0.1 eV is 3.9% of this crystal's gap in HSE06. The tests and other runs of ours that the methods' notes cite mostly used earlier builds of the programs."], "on r²SCAN": ["Aligned by the mean electrostatic potential, HSE06's valence-band top lies 0.92 eV below r²SCAN's, and its conduction-band bottom 0.40 eV above r²SCAN's, whose gap is 1.23 eV with the supercell's settings. Unless it is said below, a deep level stays put while those edges move, so its depth changes by that edge's shift.", "With r²SCAN, VASP also relaxed the states that are stable or nearly so in a larger supercell, of 140 atoms whose images lie 12.4 Å apart, and corrected them likewise. That changed their energies by +0.10 eV at +1. The results include those changes, while the structures are the first cell's. Any other charge takes the change of the nearest one that was repeated. Counting from the valence-band top, the first cell alone gave (+1/0) shallow, about 0.034 eV from the conduction-band bottom by a hydrogen-like model.", "The level (+1/0) is shallow: no deeper state of its electron was found by a search that began in PBEsol, and a hydrogen-like model with a calculated band mass of 0.2 free-electron masses binds it by roughly 0.034 eV.", "At a charge of +1, it has 5 O at 2.27 to 2.58 Å and 5 Zn at 2.46 to 2.76 Å, and one Zn atom has moved 1.3 Å away from it.", "From its element at 0 K, whatever else that would form, it costs 0.63 eV less.", "O₂ is taken as no richer than at 1000 K and 1 bar, and all else is at 0 K.", "HSE06 often makes so wide a gap too narrow, by a few tenths of an eV or, in the widest, by over 2 eV, so levels may lie further from one edge or both than is given, and one just inside the true gap may be missed. The edges' error also passes into the formation energies of charged states, and of those with a shallow or localised carrier.", "The chemical potentials rest on energies at 0 K in r²SCAN, by our DFT code, of the elements, the host and any competing phases, each relaxed within its symmetry and searched for lower magnetic states in small cells. Those phases were picked from lists of known and predicted crystals by earlier calculations and learned potentials' estimates, so one may have been missed. Unmeasured cells that seem to be only the host with a little of the guest weren't counted."], "on HSE06": ["Our DFT code then relaxed the perfect cell and two of the defect's structures in HSE06, on the same lattice. The perfect cell's atoms moved by up to 0.01 Å, which gained 0.00 eV, and the defect's structures were given the same moves beforehand. The valence-band top and the gap of 2.54 eV are HSE06's by our DFT code for the crystal's own cell, whose atoms were relaxed likewise, but on a k-mesh and with its symmetry kept. That hardly changed the gap.", "At each structure's end our DFT code searched for a lower electronic state, with the net spin free. The atoms were held in that search, so it can miss a state that is lower only once they have moved. For the states that count it found none more than 0.03 eV lower.", "With r²SCAN, VASP also relaxed the states that are stable or nearly so in a larger supercell, of 140 atoms whose images lie 12.4 Å apart, and corrected them likewise. That changed their energies by +0.10 eV at +1. HSE06 wasn't run in that cell, and its energies at those charges are given the same changes. Any other charge takes the change of the nearest one that was repeated.", "As the Fermi level rises through the gap, the defect's charge goes from +1 to 0. (+1/0) is shallow: no deeper state of its electron was found, and a hydrogen-like model with a calculated band mass of 0.2 free-electron masses binds it by roughly 0.034 eV. No negative state was found to be stable in the gap.", "Counting from the valence-band top, the study from r²SCAN's energies, in the same gap, has (+1/0) shallow, about 0.034 eV from the conduction-band bottom by a hydrogen-like model.", "At a charge of +1, it has 5 O at 2.25 to 2.58 Å and 4 Zn at 2.47 to 2.74 Å, and one Zn atom has moved 1.3 Å away from it.", "In HSE06 some of the charge is in a band at a charge of 0, so that state is left out.", "The defect's own relaxation in HSE06 gained 0.01 eV at +1.", "These further numbers aren't settled. A state at a charge of 0 isn't counted, since some of the charge is in a band. If it is counted, then by HSE06's own states, at +1 and 0, (+1/0) lies 0.54 eV inside the conduction band. The energy of so spread an electron depends on the cell. At its one k-point, the perfect crystal's lowest empty level lies 0.87 eV above the conduction-band bottom, and the electron gains up to 0.15 eV by exchange with itself.", "A shallow level's depth isn't the hybrid's own, since the model takes the mass and permittivity that the study in r²SCAN used. HSE06 often makes so wide a gap too narrow, by a few tenths of an eV or, in the widest, by over 2 eV, so levels may lie further from one edge or both than is given, and one just inside the true gap may be missed."], "on DD-RSH-CAM": ["Our DFT code then relaxed the perfect cell and two of the defect's structures in DD-RSH-CAM, on the same lattice. The perfect cell's atoms moved by up to 0.01 Å, which gained 0.01 eV, and the defect's structures were given the same moves beforehand. The valence-band top and the gap of 3.94 eV are DD-RSH-CAM's by our DFT code for the crystal's own cell, whose atoms were relaxed likewise, but on a k-mesh and with its symmetry kept. That hardly changed the gap. DD-RSH-CAM's share of exact exchange falls from 100% at short range to 23% at long range, which is the inverse of the crystal's electronic permittivity, and is half way between at 0.3 Å.", "At each structure's end our DFT code searched for a lower electronic state, with the net spin free. The atoms were held in that search, so it can miss a state that is lower only once they have moved. For the states that count it found none more than 0.03 eV lower.", "With r²SCAN, VASP also relaxed the states that are stable or nearly so in a larger supercell, of 140 atoms whose images lie 12.4 Å apart, and corrected them likewise. That changed their energies by +0.10 eV at +1. DD-RSH-CAM wasn't run in that cell, and its energies at those charges are given the same changes. Any other charge takes the change of the nearest one that was repeated.", "As the Fermi level rises through the gap, the defect's charge goes from +1 to 0. (+1/0) is shallow: no deeper state of its electron was found, and a hydrogen-like model with a calculated band mass of 0.2 free-electron masses binds it by roughly 0.034 eV. No negative state was found to be stable in the gap.", "Counting from the valence-band top, the study from r²SCAN's energies, in HSE06's gap of 2.5 eV, has (+1/0) shallow, about 0.034 eV from the conduction-band bottom by a hydrogen-like model.", "At a charge of +1, it has 5 O at 2.27 to 2.57 Å and 5 Zn at 2.45 to 2.74 Å, and one Zn atom has moved 1.2 Å away from it.", "In DD-RSH-CAM some of the charge is in a band at a charge of 0, so that state is left out.", "The defect's own relaxation in DD-RSH-CAM gained 0.04 eV at +1.", "These further numbers aren't settled. A state at a charge of 0 isn't counted, since some of the charge is in a band. If it is counted, then by DD-RSH-CAM's own states, at +1 and 0, (+1/0) lies 0.25 eV inside the conduction band. The energy of so spread an electron depends on the cell. At its one k-point, the perfect crystal's lowest empty level lies 0.88 eV above the conduction-band bottom, and the electron gains up to 0.43 eV by exchange with itself.", "A shallow level's depth isn't the hybrid's own, since the model takes the mass and permittivity that the study in r²SCAN used. In our tests on oxides of Zn, Cd or main-group metals, DD-RSH-CAM's gap was usually wider than the measured one, in nine of them by 0.7 eV on average. So this gap may be too wide, and levels may lie nearer one edge or both than is given."]}, "run_times": ["HSE06 single point, with a search for lower states, in our DFT code (72 atoms): 217 s on 8 vCPUs (AMD EPYC).", "HSE06 relaxation, with a search for lower states, in our DFT code, 3 runs (72 to 73 atoms): 137 to 522 s each on 8 vCPUs (AMD EPYC).", "HSE06 band edges of the host in our DFT code (4 atoms): 7 s on 16 vCPUs (AMD EPYC).", "HSE06 relaxation of the host's own cell in our DFT code (4 atoms): 24 s on 8 vCPUs (Intel Xeon).", "HSE06 band edges of the host in our DFT code (4 atoms): 31 s on 8 vCPUs (Intel Xeon).", "DD-RSH-CAM single point, with a search for lower states, in our DFT code (72 atoms): 311 s on 8 vCPUs (AMD EPYC).", "DD-RSH-CAM relaxation, with a search for lower states, in our DFT code, 3 runs (72 to 73 atoms): 222 to 930 s each on 8 vCPUs (AMD EPYC, Intel Xeon).", "DD-RSH-CAM band edges of the host in our DFT code (4 atoms): 9 s on 16 vCPUs (AMD EPYC).", "DD-RSH-CAM relaxation of the host's own cell in our DFT code (4 atoms): 46 s on 8 vCPUs (Intel Xeon).", "DD-RSH-CAM band edges of the host in our DFT code (4 atoms): 44 s on 8 vCPUs (Intel Xeon).", "HSE06 single point of a reference in our DFT code (1 atoms): 16 s on 8 vCPUs (AMD EPYC).", "r²SCAN single point, with a search for lower states, in our DFT code, 2 runs (72 to 73 atoms): 30 to 59 s each on 8 vCPUs (AMD EPYC).", "r²SCAN single point of a reference in our DFT code (1 atoms): 4 s on 8 vCPUs (AMD EPYC)."]}